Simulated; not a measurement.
{"title": "A matched pair for the selective deposition of HfO₂: HfCp(NMe₂)₃, with SiMe₂(NMe₂)₂ as the inhibitor, on Ru(0001) and on HfO₂", "precursor": "HfCp(NMe₂)₃ [(cyclopentadienyl)tris(dimethylamido)hafnium]", "inhibitor": "SiMe₂(NMe₂)₂ [bis(dimethylamino)dimethylsilane]", "co-reactant": "H₂O [water]", "series": ["Selective deposition: each precursor, after SiMe₂(NMe₂)₂ [bis(dimethylamino)dimethylsilane], on two surfaces. The first is bare Ru(0001), and the second is amorphous HfO₂ with 6.7 OH per nm²", "Selective deposition: HfCp(NMe₂)₃ [(cyclopentadienyl)tris(dimethylamido)hafnium], after each inhibitor, on two surfaces. The first is bare Ru(0001), and the second is amorphous HfO₂ with 6.7 OH per nm²"], "method": "Plane-wave PAW DFT, on periodic slabs. Learned potentials quenched any glass and proposed the poses and paths, and r²SCAN+rVV10 refined the lowest, so it gives the structures, bond lengths and charges. The other functionals' energies are single points on those structures, with hybrids only where the slab has a gap. A lower pose or path may exist, and only a few sorts of first reaction were searched. On a layer those were up to three sorts at what is left of the surface, and one attack on the inhibitor.", "known_errors": "Such calculations failed our test of whether they predict a measured selectivity. A kinetic rule, which we fixed beforehand, turned their energies into a call of growth on one surface, on the other, or with no selectivity. It was right for 22 of 50 published cases (44%), where always saying “no selectivity” is right for 25. Of the 25 selective cases it got 6 and had 3 backwards, and it called 9 of the other 25 selective. Where all the functionals agreed it was right for 19 of 38. On 24 further cases it got 11, as does that same guess. This tests the slabs, the energies and that rule together, and says nothing of any one energy's accuracy. The simpler comparisons of rates that are given here weren't tested themselves, and neither they nor the methods' agreement should be read as a forecast of whether or where a film grows. Each surface is one small, ideal patch, which is taken to stay as it is. A rate is that of the most reactive site that was found, however scarce, so a face with few such sites can seem as reactive as one with many. Steps, grain boundaries, dirt, later reactions, the precursor's decomposition in the gas and the growth of nuclei are left out, so a ratio of first steps' rates isn't a film's selectivity. This method's transition states missed our check against measurements: r²SCAN+rVV10 put 18 of 19, mostly of small molecules on silicon and metals, lower against the gas than experiments do, and was off by 0.38 eV on average (76% of their mean size, or 3.7 decades in a rate at 250 °C), and rev-vdW-DF2 by 0.30 eV (59%). A second check judged r²SCAN+rVV10's mean errors by pass marks that we fixed beforehand. Its measurements are mostly of small molecules, and its desorptions mostly of weakly bound ones, near 200 K. The 55 free-energy barriers to desorption from metals were 22% off, mostly too high, which passes, but is no better than guessing one value for all (rev-vdW-DF2 was 30% off, mostly too low, and misses). Without Au and Ag r²SCAN+rVV10's error is 32%, which would miss. The 31 on bare oxides and graphite were 18% off, which passes (rev-vdW-DF2 was 29% off, and misses). The 20 prefactors of desorption were 1.5 decades off, mostly too high, which only just passes, but is no better than guessing one value for all. The 16 free-energy barriers to a first reaction on metals were 26% off, mostly too low, which misses (rev-vdW-DF2 was 26% off, mostly too low, and misses). The 14 free-energy barriers to a layer's decomposition on metals were 51% off, mostly too high, which misses, and is no better than guessing one value for all (rev-vdW-DF2 was 50% off, and misses). The worst was four times too high, in a perfect layer that left its fragments no free site, and 3 more layers gave no value. The 10 chances that a precursor reacts at a collision were 4.2 decades off, too high in 8, which misses, and is no better than guessing one value for all (rev-vdW-DF2 was 4.0 decades off, too high in 8, and misses). About half of those references are our estimates from the dose that saturates a face, whereas the calculation is for its best site. The 12 chances that H₂ or CH₄ reacts at a collision with a metal were 1.6 decades off, too high in 12, which passes (rev-vdW-DF2 was 1.0 decades off, too high in 10, and passes). The 43 full layers' densities were 27% off, which misses. On metals the outcome was right for 42 of 43 molecules that react on heating, and 18 of 27 that leave whole, which misses. Another 5 of its slowest cases hadn't ended. No rate was checked for a precursor of Mo, Ru or Hf, on a native oxide, or for any precursor on a layer.", "definitions": "Energies are electronic ones, in eV, with no zero-point term. A binding energy, a top and a reaction energy count from the surface and the molecule apart, and are negative where they lie lower. A reaction's top is its highest saddle, or what stands in for one, and its products may lie higher still. Its barrier is that top above the whole molecule's bound state, as it's given. No barrier was searched between that state and the gas or a path's start, so the desorption barrier is taken as the binding's size. A reaction's values are those of the site where its path was followed, and its product may lie lower at another. A table of the fastest reaction's rates takes each method's own fastest at each temperature. But on a layer each reaction's way in from the gas was followed too, and gives the top where it's the harder step. A layer's loss counts from the intact layer, with any co-reactant apart. It's that of one of the better-held molecules, so a weaker one may go sooner, and the last ones later. A method that has no value for it is given r²SCAN+rVV10's in the fates. Those and the uptakes are a freshly dosed layer's, before any co-reactant. A star marks what is bound to the surface, and ·H a molecule or ligand that has taken up a hydrogen.", "rates": {"about": "Rates are by transition-state theory, from each named method's energies on r²SCAN+rVV10's structures, with a value for each temperature. The spread is the range of the methods' logarithms. rev-vdW-DF2 and optB88-vdW are close kin, so their agreement shows little. Gases are ideal, with their translation, rigid rotation, symmetry number and spin. Calculated vibrations are r²SCAN+rVV10's harmonic ones, of the whole molecule and of the surface's light atoms that it engages. A small imaginary one counts as real, and any under 50 cm⁻¹ is raised to that. Estimated vibrations come from a rule of ours, which turns a gas's rigid motions into soft vibrations and is fitted to calculated ones, so their prefactors are only typical ones. On 919 calculated states, most of them outside that fit, it misses the free energy's thermal part by 12% on average (about 13-fold in a rate at 280 °C), and by far more with bulky ligands, so it's shifted to match a like calculated state where there is one. For a bulky precursor that is bonded or reacting on an insulator's layer, that shift instead comes from fits of ours to how tightly its structure is held, made on about 4,000 calculated states. With each face left out in turn, they miss those states' thermal part by 5% on average (about threefold in a rate at 250 °C). They're less sure in the most crowded states, and at a top that is no saddle. On a conductor's layer the same fits are used, and are less sure, since they were made on insulators. They're corrected there by half of their mean miss on the clean face, for that precursor or else for others. Every site is taken to cover 0.2 nm², to match the calculated one, to ignore its neighbours and to trap each molecule that strikes it while it's empty. Desorption follows from that by detailed balance. “At once” marks a constant over kT/h, about 10¹³ s⁻¹, where this theory fails and no spread is given. A reaction's rate is how fast an unreacted site is converted for good, if that were its only reaction. A product can fall back until its by-product leaves, or until a further step uses it up, which is assumed to take a second. Only the time that a site spends unreacted is counted, so a rate can exceed that step's. A layer's group that leaves as a molecule counts as lost only once it's in the gas. An H atom that splits off an arriving molecule on a metal is assumed not to return. The rate includes the wait for a molecule, so it can't exceed the collisions, and methods that all reach that limit may still differ on the barrier. Tunnelling, other conformers and a weakly bound molecule's free gliding are left out, so the spread isn't the whole error. These are single steps on an ideal face, and not rates of growth.", "celsius": [150, 250, 350], "pressures_Pa": {"precursor": 10, "inhibitor": 100, "co-reactant": 100}}, "surfaces": {"Ru(0001)": {"is": "bare Ru(0001)", "work_function_eV": {"r²SCAN+rVV10": 5.15}}, "HfO₂": {"is": "amorphous HfO₂ with 6.7 OH per nm²", "note": "This is one patch of 1.2 nm² of one glass, whose sites differ from each other and from other patches'.", "slab's_band_edges_from_the_vacuum_eV": {"r²SCAN+rVV10": {"highest_filled": -5.69, "lowest_empty": -1.4}, "HSE06-D3(BJ)": {"highest_filled": -6.39, "lowest_empty": -1.07}}}}, "precursor_on_the_clean_surfaces": {"HfO₂": {"cell": "1.19 nm², 105 atoms before the gas, 1×1 k-points and 540 eV", "doubts": ["Some of these results are doubtful; see the notes after them."], "whole_molecule": {"held_by": "1 bond between its Hf and the face's O, 1 bond between its N and the face's Hf and 1 hydrogen bond between its N and the face's H", "shortest_distances_Å": {"its Hf to the face's O": 2.12, "its N to the face's Hf": 2.43, "its N to the face's H": 1.7}, "its_most_stretched_bond": "Hf–N, by 14%", "bader_charge_of_the_bound_molecule_e": 0.07, "binding_energy_eV": {"r²SCAN+rVV10": -1.75, "rev-vdW-DF2": -1.42, "optB88-vdW": -1.76, "HSE06-D3(BJ)": -1.78, "ωB97M-V": -1.88, "spread": "0.46 eV (26%)"}, "vibrations": "calculated"}, "fastest_reaction_by_r²SCAN+rVV10_at_250_C": {"equation": "O–H* + HfCp(NMe₂)₃ → O–Hf(C₅H₅)(NMe₂)₂* + HNMe₂", "doubts": ["Some of these results are doubtful; see the notes after them."], "sort": "exchange of its NMe₂ with the face's O–H", "lengths_at_its_top_Å": {"O–H, parting": 1.12, "H–N, forming": 1.45, "Hf–O, forming": 2.11}, "reaction_energy_with_the_by_product_in_the_gas_eV": {"r²SCAN+rVV10": -1.68, "rev-vdW-DF2": -1.4, "optB88-vdW": -1.63, "HSE06-D3(BJ)": -1.87, "ωB97M-V": -1.83, "spread": "0.47 eV (28%)"}, "the_same_with_the_product_settled_to_a_lower_form_which_the_rates_do_not_use_eV": {"r²SCAN+rVV10": -1.89, "rev-vdW-DF2": -1.62, "optB88-vdW": -1.85, "HSE06-D3(BJ)": -2.09, "ωB97M-V": -2.02, "spread": "0.47 eV (25%)"}, "desorption_barrier_of_the_by_product_eV": {"r²SCAN+rVV10": 0.79, "rev-vdW-DF2": 0.63, "optB88-vdW": 0.79, "HSE06-D3(BJ)": 0.6, "ωB97M-V": 0.87, "spread": "0.27 eV (34%)"}, "vibrations": "calculated", "log10_prefactor_per_second_at_250_C": 12.5, "notes_on_the_results": {"doubts": ["Another proposed path, which might be lower, came to nothing in DFT."]}}, "other_reactions": [{"equation": "HfCp(NMe₂)₃ → Hf(C₅H₅)(NMe₂)₂* + NMe₂*", "doubts": ["Some of these results are doubtful; see the notes after them."], "notes_on_the_results": {"doubts": ["No barrier was found.", "At 250 °C its product mostly falls back.", "On its path the molecule comes near its periodic image, so the values include that contact.", "Its reaction energy is that of a lower form of the product, to which no way was calculated."]}}, {"equation": "O–H* + HfCp(NMe₂)₃ → O–Hf(NMe₂)₃* + CpH", "doubts": ["Some of these results are doubtful; see the notes after them."], "r²SCAN+rVV10": {"reaction_energy_with_the_by_product_in_the_gas_eV": -0.36, "the_same_with_the_product_settled_to_a_lower_form_which_the_rates_do_not_use_eV": -1.19}, "notes_on_the_results": {"doubts": ["On its path the molecule comes near its periodic image, so the values include that contact."]}}], "notes_on_the_results": {"doubts": ["The face has rearranged under the bound molecule, in that 1 of its Hf–O bonds parted. The binding includes that, and no barrier to it was searched for."]}}}, "inhibitor_on_the_clean_surfaces": {"Ru(0001)": {"cell": "1.01 nm², 64 atoms before the gas, 3×3 k-points and 510 eV", "whole_molecule": {"held_by": "2 bonds between its N and the face's Ru", "shortest_distances_Å": {"its N to the face's Ru": 2.3}, "its_most_stretched_bond": "Si–N, by 4%", "bader_charge_of_the_bound_molecule_e": 0.05, "binding_energy_eV": {"r²SCAN+rVV10": -2.08, "rev-vdW-DF2": -1.63, "optB88-vdW": -1.66, "spread": "0.45 eV (22%)"}, "vibrations": "calculated", "desorption": {"log10_prefactor_per_second_at_250_C": 20.5, "log10_rate_constant_per_second": {"r²SCAN+rVV10": [-3.6, 1.0, 4.1], "rev-vdW-DF2": [1.7, 5.3, 7.8], "optB88-vdW": [1.4, 5.0, 7.5], "spread": [5.3, 4.3, 3.7]}}}, "fastest_reaction_by_r²SCAN+rVV10_at_250_C": {"equation": "SiMe₂(NMe₂)₂ → C₆H₁₇N₂Si* + H*, by C–H scission", "doubts": ["Some of these results are doubtful; see the notes after them."], "sort": "scission of one of its C–H bonds", "lengths_at_its_top_Å": {"C–H, parting": 1.42}, "bader_charge_of_the_gas's_atoms_at_its_end_e": -0.55, "reaction_energy_eV": {"r²SCAN+rVV10": -2.75, "rev-vdW-DF2": -2.23, "optB88-vdW": -2.15, "spread": "0.60 eV (22%)"}, "vibrations": "calculated", "log10_prefactor_per_second_at_250_C": 12.3, "notes_on_the_results": {"doubts": ["Its reaction energy is that of a lower form of the product, to which no way was calculated."]}}, "other_reactions": [{"equation": "SiMe₂(NMe₂)₂ → SiMe₂(NMe₂)* + NMe₂*", "r²SCAN+rVV10": {"reaction_energy_eV": -2.41}, "notes_on_the_results": {"doubts": ["At 250 °C its product mostly falls back."]}}]}, "HfO₂": {"cell": "1.19 nm², 105 atoms before the gas, 1×1 k-points and 540 eV", "whole_molecule": {"held_by": "1 bond between its N and the face's Hf", "shortest_distances_Å": {"its N to the face's Hf": 2.64}, "its_most_stretched_bond": "Si–N, by 5%", "bader_charge_of_the_bound_molecule_e": 0.03, "binding_energy_eV": {"r²SCAN+rVV10": -1.23, "rev-vdW-DF2": -0.95, "optB88-vdW": -1.27, "HSE06-D3(BJ)": -1.35, "ωB97M-V": -1.39, "spread": "0.44 eV (36%)"}, "vibrations": "calculated", "desorption": {"log10_prefactor_per_second_at_250_C": 19.9, "log10_rate_constant_per_second": {"r²SCAN+rVV10": [6.8, 9.3, 11.0], "rev-vdW-DF2": [10.1, 12.0, "at once"], "optB88-vdW": [6.4, 9.0, 10.7], "HSE06-D3(BJ)": [5.3, 8.1, 10.0], "ωB97M-V": [5.0, 7.8, 9.7], "spread": [5.1, 4.2, null]}}}, "fastest_reaction_by_r²SCAN+rVV10_at_250_C": {"equation": "O–H* + SiMe₂(NMe₂)₂ → O–SiMe₂(NMe₂)* + HNMe₂", "sort": "exchange of its NMe₂ with the face's O–H", "lengths_at_its_top_Å": {"O–H, parting": 1.02, "H–N, forming": 1.61, "Si–O, forming": 2.42}, "reaction_energy_with_the_by_product_in_the_gas_eV": {"r²SCAN+rVV10": -1.39, "rev-vdW-DF2": -1.27, "optB88-vdW": -1.4, "HSE06-D3(BJ)": -1.47, "ωB97M-V": -1.35, "spread": "0.20 eV (14%)"}, "desorption_barrier_of_the_by_product_eV": {"r²SCAN+rVV10": 0.76, "rev-vdW-DF2": 0.74, "optB88-vdW": 0.87, "HSE06-D3(BJ)": 0.85, "ωB97M-V": 0.75, "spread": "0.13 eV (17%)"}, "vibrations": "calculated", "log10_prefactor_per_second_at_250_C": 11.0}, "other_reactions": [{"equation": "SiMe₂(NMe₂)₂ → SiMe₂(NMe₂)* + NMe₂*", "doubts": ["Some of these results are doubtful; see the notes after them."], "r²SCAN+rVV10": {"reaction_energy_eV": -0.83}, "notes_on_the_results": {"doubts": ["At 250 °C its product mostly falls back.", "Its reaction energy is that of a lower form of the product, to which no way was calculated."]}}]}}, "inhibitor_layers": {"Ru(0001)": {"form": "a layer of SiC₆H₁₇N₂ from SiMe₂(NMe₂)₂, held by C–Ru and N–Ru bonds (SiMe₂(NMe₂)₂ → SiC₆H₁₇N₂* + ½ H₂)", "molecules_in_the_cell": 3, "molecules_per_nm2": 1.9, "height_Å": 5.5, "bonds_to_the_face": {"C–Ru": {"for_each_molecule": 1.7, "mean_Å": 2.22}, "N–Ru": {"for_each_molecule": 1.3, "mean_Å": 2.29}}, "share_of_the_face_hidden_from_above": 0.93, "widest_opening_from_above_Å": 1.3, "widest_opening_with_one_missing_Å": 5.4, "energy_of_adding_the_first_eV": {"r²SCAN+rVV10": -2.2, "rev-vdW-DF2": -1.79, "optB88-vdW": -1.77, "spread": "0.43 eV (20%)"}, "loss_by_heat": {"equation": "C₆H₁₇N₂Si* → CH₂* + C₅H₁₅N₂Si*", "doubts": ["Only the scission of one of each molecule's Si–C bonds was searched. Its other bonds may part far sooner.", "Some of these results are doubtful; see the notes after them."], "reaction_energy_eV": {"r²SCAN+rVV10": -0.59, "rev-vdW-DF2": -0.53, "optB88-vdW": -0.32, "spread": "0.27 eV (46%)"}, "vibrations": "calculated and estimated", "log10_rate_of_crossing_its_top_per_molecule_per_second": {"r²SCAN+rVV10": [10.8, 11.1, 11.4], "rev-vdW-DF2": [10.8, 11.2, 11.4], "optB88-vdW": [8.9, 9.6, 10.1], "spread": [1.9, 1.6, 1.3]}, "notes_on_the_results": {"doubts": ["By r²SCAN+rVV10 at 250 °C its product mostly falls back, so its rate of crossing is an upper limit on its decomposing by this path.", "In C₆H₁₇N₂Si* → CH₂* + C₅H₁₅N₂Si* nothing was followed to the gas. Its products were reached by no joined path, and may still lie far above their lowest places. So the molecule may decompose nearly as fast as it crosses that top.", "Its reaction energy is that of a lower form of the product, to which no way was calculated."]}}, "loss_by_H₂O": {"equation": "C₆H₁₇N₂Si* + H₂O → SiMe₂(NMe₂)₂ + OH*", "doubts": ["Some of these results are doubtful; see the notes after them."], "reaction_energy_with_the_by_product_in_the_gas_eV": {"r²SCAN+rVV10": 0.78, "rev-vdW-DF2": 0.56, "optB88-vdW": 0.63, "spread": "0.22 eV (28%)"}, "vibrations": "calculated", "log10_rate_per_molecule_per_second": {"r²SCAN+rVV10": [-1.4, -0.7, -0.3], "rev-vdW-DF2": [-3.0, -2.0, -1.3], "optB88-vdW": [-2.7, -1.8, -1.1], "spread": [1.6, 1.3, 1.0]}, "notes_on_the_results": {"doubts": ["The layer is crowded, in that its weakest molecule gains 1.4 eV less than a lone one in r²SCAN+rVV10. Any one molecule's loss can relieve that, so a fast loss may only thin the layer."]}}}, "HfO₂": {"form": "a layer of SiC₄H₁₂N from SiMe₂(NMe₂)₂, held by Si–O bonds, in place of some of the face's H (SiMe₂(NMe₂)₂ + H* → SiC₄H₁₂N* + C₂H₇N)", "molecules_in_the_cell": 2, "molecules_per_nm2": 1.7, "height_Å": 3.8, "bonds_to_the_face": {"Si–O": {"for_each_molecule": 1.0, "mean_Å": 1.63}}, "hydrogen_bonds": {"the face's O–H to its N": {"for_each_molecule": 1.0, "mean_Å": 1.73}}, "share_of_the_face_hidden_from_above": 0.65, "widest_opening_from_above_Å": 3.9, "widest_opening_with_one_missing_Å": 8.4, "face's_protons_left_in_the_cell": {"O–H": 6}, "energy_of_adding_the_first_eV": {"r²SCAN+rVV10": -1.39, "rev-vdW-DF2": -1.26, "optB88-vdW": -1.4, "HSE06-D3(BJ)": -1.47, "ωB97M-V": -1.35, "spread": "0.21 eV (15%)"}, "loss_by_heat": {"equation": "C₄H₁₂NOSi* + H* → C₄H₁₃NOSi", "note": "In r²SCAN+rVV10 its top is crossed far faster than this, and the rate is set by the escape of what leaves.", "reaction_energy_with_the_by_product_adsorbed_eV": {"r²SCAN+rVV10": 0.96, "rev-vdW-DF2": 1.02, "optB88-vdW": 0.99, "HSE06-D3(BJ)": 0.99, "ωB97M-V": 0.86, "spread": "0.16 eV (17%)"}, "reaction_energy_with_the_by_product_in_the_gas_eV": {"r²SCAN+rVV10": 2.64, "rev-vdW-DF2": 2.44, "optB88-vdW": 2.71, "HSE06-D3(BJ)": 2.67, "ωB97M-V": 2.68, "spread": "0.27 eV (10%)"}, "vibrations": "calculated", "log10_rate_per_molecule_per_second": {"r²SCAN+rVV10": [-11.4, -5.6, -1.7], "rev-vdW-DF2": [-9.0, -3.6, 0.0], "optB88-vdW": [-12.2, -6.2, -2.2], "HSE06-D3(BJ)": [-11.7, -5.9, -1.9], "ωB97M-V": [-11.9, -6.0, -2.0], "spread": [3.2, 2.6, 2.2]}}, "loss_by_H₂O": {"equation": "C₄H₁₂NOSi* + H₂O → C₄H₁₃NOSi + OH*", "note": "In r²SCAN+rVV10 its top is crossed far faster than this, and the rate is set by the escape of what leaves.", "reaction_energy_with_the_by_product_adsorbed_eV": {"r²SCAN+rVV10": -0.1, "rev-vdW-DF2": -0.01, "optB88-vdW": -0.12, "HSE06-D3(BJ)": -0.01, "ωB97M-V": -0.11, "spread": "0.11 eV (110%)"}, "reaction_energy_with_the_by_product_in_the_gas_eV": {"r²SCAN+rVV10": 0.99, "rev-vdW-DF2": 0.94, "optB88-vdW": 1.13, "HSE06-D3(BJ)": 1.14, "ωB97M-V": 1.01, "spread": "0.20 eV (20%)"}, "vibrations": "calculated", "log10_rate_per_molecule_per_second": {"r²SCAN+rVV10": [-3.0, -0.9, 0.6], "rev-vdW-DF2": [-2.5, -0.4, 0.9], "optB88-vdW": [-4.8, -2.3, -0.6], "HSE06-D3(BJ)": [-4.9, -2.4, -0.7], "ωB97M-V": [-3.3, -1.1, 0.4], "spread": [2.4, 2.0, 1.6]}}}}, "precursor_on_a_full_layer": {"Ru(0001)": {"note": "These take the layer as given, though r²SCAN+rVV10 doesn't show it to stay at 150 or 250 or 350 °C.", "cell": "1.57 nm², with 178 atoms in the slab and its layer, 2×2 k-points and a cutoff of 510 eV", "whole_molecule": {"held_by": "no bond or hydrogen bond, going by distances", "shortest_distances_Å": {"its H to an inhibitor's H": 2.16}, "height_of_its_Hf_above_the_undisturbed_layer's_highest_heavy_atom_Å": 2.2, "bader_charge_of_the_bound_molecule_e": 0.0, "binding_energy_eV": {"r²SCAN+rVV10": -0.8, "rev-vdW-DF2": -0.66, "optB88-vdW": -0.96, "spread": "0.30 eV (37%)"}, "vibrations": "estimated", "desorption": {"log10_prefactor_per_second_at_250_C": 19.1, "log10_rate_constant_per_second": {"r²SCAN+rVV10": [10.9, 12.5, "at once"], "rev-vdW-DF2": [12.6, "at once", "at once"], "optB88-vdW": [9.0, 11.0, 12.3], "spread": [3.6, null, null]}}}, "fastest_reaction_by_r²SCAN+rVV10_at_250_C": {"equation": "HfCp(NMe₂)₃ → C₁₁H₂₂HfN₃* + H*, by C–H scission", "doubts": ["Some of these results are doubtful; see the notes after them."], "sort": "scission of one of its C–H bonds", "lengths_at_its_top_Å": {"C–H, parting": 1.65}, "reaction_energy_eV": {"r²SCAN+rVV10": -0.45, "rev-vdW-DF2": -0.06, "optB88-vdW": -0.27, "spread": "0.39 eV (87%)"}, "vibrations": "estimated", "log10_prefactor_per_second_at_250_C": 11.5, "notes_on_the_results": {"doubts": ["By r²SCAN+rVV10 at 250 °C its H could return within a second, so its rate holds only if that H is carried off.", "Its saddle wasn't followed down to the reactants and the products.", "The search moved inhibitors by up to 4.0 Å across the face, and the energies include that. No barrier to those moves was calculated, so the layer may block more than this shows."]}}, "other_reactions": [{"equation": "HfCp(NMe₂)₃ → Hf(C₅H₅)(NMe₂)₂* + NMe₂*", "doubts": ["Some of these results are doubtful; see the notes after them."], "r²SCAN+rVV10": {"reaction_energy_eV": 0.8}, "notes_on_the_results": {"doubts": ["Its saddle wasn't followed down to the reactants and the products.", "Its product has a HfC₉H₁₇N₂ with no bond to the face or the layer. Whether that would stay wasn't calculated.", "The search moved inhibitors by up to 3.2 Å across the face, and the energies include that. No barrier to those moves was calculated, so the layer may block more than this shows."]}}]}, "HfO₂": {"cell": "1.19 nm², with 139 atoms in the slab and its layer, 1×1 k-points and a cutoff of 540 eV", "not_searched": ["The clean face's reaction O–H* + HfCp(NMe₂)₃ → O–Hf(NMe₂)₃* + CpH wasn't searched here.", "The clean face's reaction HfCp(NMe₂)₃ → Hf(C₅H₅)(NMe₂)₂* + NMe₂* wasn't searched here."], "whole_molecule": {"held_by": "no bond or hydrogen bond, going by distances", "shortest_distances_Å": {"its H to an inhibitor's H": 1.95}, "height_of_its_Hf_above_the_undisturbed_layer's_highest_heavy_atom_Å": 0.7, "bader_charge_of_the_bound_molecule_e": 0.02, "binding_energy_eV": {"r²SCAN+rVV10": -0.79, "rev-vdW-DF2": -0.61, "optB88-vdW": -1.01, "HSE06-D3(BJ)": -0.9, "ωB97M-V": -0.93, "spread": "0.40 eV (51%)"}, "vibrations": "estimated", "desorption": {"log10_prefactor_per_second_at_250_C": 19.1, "log10_rate_constant_per_second": {"r²SCAN+rVV10": [11.1, 12.6, "at once"], "rev-vdW-DF2": ["at once", "at once", "at once"], "optB88-vdW": [8.4, 10.5, 11.9], "HSE06-D3(BJ)": [9.8, 11.6, 12.8], "ωB97M-V": [9.4, 11.2, 12.5]}}}, "fastest_reaction_by_r²SCAN+rVV10_at_250_C": {"equation": "O–H* + HfCp(NMe₂)₃ → O–Hf(C₅H₅)(NMe₂)₂* + HNMe₂", "doubts": ["Some of these results are doubtful; see the notes after them."], "sort": "exchange of its NMe₂ with the face's O–H", "lengths_at_its_top_Å": {"O–H, parting": 1.14, "H–N, forming": 1.45, "Hf–O, forming": 2.56}, "reaction_energy_with_the_by_product_in_the_gas_eV": {"r²SCAN+rVV10": 0.33, "rev-vdW-DF2": 0.45, "optB88-vdW": 0.13, "HSE06-D3(BJ)": 0.08, "ωB97M-V": 0.15, "spread": "0.37 eV (112%)"}, "desorption_barrier_of_the_by_product_eV": {"r²SCAN+rVV10": 0.33, "rev-vdW-DF2": 0.18, "optB88-vdW": 0.36, "HSE06-D3(BJ)": 0.15, "ωB97M-V": 0.43, "spread": "0.28 eV (85%)"}, "vibrations": "estimated", "log10_prefactor_per_second_at_250_C": 9.6, "notes_on_the_results": {"doubts": ["Its product is a neutral HfC₉H₁₈N₂O with no bond to the face or the layer, which could desorb. That wasn't calculated, so its rate isn't that of anything's staying, and leaves out any escape before that product falls back.", "The search drew one of the face's own O atoms 2.3 Å up in the products, and the energies include that. No barrier to that was calculated.", "Other bonds changed too, or an inhibitor was pushed up, and the energies include that."]}}, "other_reactions": [{"equation": "O–[C₄H₁₂NSi]* + HfCp(NMe₂)₃ → O–Hf(C₅H₅)(NMe₂)₂* + [C₄H₁₂NSi]NMe₂, where the inhibitor's group is in square brackets", "doubts": ["Some of these results are doubtful; see the notes after them."], "r²SCAN+rVV10": {"reaction_energy_with_the_by_product_in_the_gas_eV": -0.02}, "notes_on_the_results": {"doubts": ["Its saddle wasn't followed down to the reactants and the products.", "Other bonds changed too, or an inhibitor was pushed up, and the energies include that."]}}]}}, "precursor_on_a_layer_with_one_molecule_missing": {"Ru(0001)": {"note": "These take the layer as given, though r²SCAN+rVV10 doesn't show it to stay at 150 or 250 or 350 °C.", "cell": "1.57 nm², with 152 atoms in the slab and its layer, 2×2 k-points and a cutoff of 510 eV", "not_searched": ["No further reaction was searched, since in the learned potential the precursor reacts freely with the face itself."], "whole_molecule": {"held_by": "bonding of its C to the face's Ru", "shortest_distances_Å": {"its C to the face's Ru": 2.17}, "height_of_its_Hf_above_the_undisturbed_layer's_highest_heavy_atom_Å": -0.4, "bader_charge_of_the_bound_molecule_e": -0.46, "binding_energy_eV": {"r²SCAN+rVV10": -1.79, "rev-vdW-DF2": -1.47, "optB88-vdW": -1.55, "spread": "0.32 eV (18%)"}, "vibrations": "estimated", "desorption": {"log10_prefactor_per_second_at_250_C": 20.5, "log10_rate_constant_per_second": {"r²SCAN+rVV10": [-1.4, 2.8, 5.6], "rev-vdW-DF2": [2.4, 5.9, 8.2], "optB88-vdW": [1.5, 5.1, 7.6], "spread": [3.8, 3.1, 2.6]}}}, "fastest_reaction_by_r²SCAN+rVV10_at_250_C": {"equation": "HfCp(NMe₂)₃ → C₁₁H₂₂HfN₃* + H*, by C–H scission", "sort": "scission of one of its C–H bonds", "lengths_at_its_top_Å": {"C–H, parting": 1.43}, "reaction_energy_eV": {"r²SCAN+rVV10": -2.14, "rev-vdW-DF2": -1.73, "optB88-vdW": -1.87, "spread": "0.41 eV (19%)"}, "vibrations": "estimated", "log10_prefactor_per_second_at_250_C": 13.9}}, "HfO₂": {"cell": "1.19 nm², with 122 atoms in the slab and its layer, 1×1 k-points and a cutoff of 540 eV", "not_searched": ["The clean face's reaction O–H* + HfCp(NMe₂)₃ → O–Hf(NMe₂)₃* + CpH wasn't searched here.", "The clean face's reaction HfCp(NMe₂)₃ → Hf(C₅H₅)(NMe₂)₂* + NMe₂* wasn't searched here."], "whole_molecule": {"held_by": "hydrogen bonding of its N to the face's H", "shortest_distances_Å": {"its N to the face's H": 2.09}, "height_of_its_Hf_above_the_undisturbed_layer's_highest_heavy_atom_Å": -1.0, "bader_charge_of_the_bound_molecule_e": 0.02, "binding_energy_eV": {"r²SCAN+rVV10": -1.43, "rev-vdW-DF2": -1.25, "optB88-vdW": -1.72, "HSE06-D3(BJ)": -1.7, "ωB97M-V": -1.58, "spread": "0.47 eV (33%)"}, "vibrations": "estimated", "desorption": {"log10_prefactor_per_second_at_250_C": 19.1, "log10_rate_constant_per_second": {"r²SCAN+rVV10": [3.4, 6.4, 8.4], "rev-vdW-DF2": [5.5, 8.2, 9.9], "optB88-vdW": [0.0, 3.7, 6.1], "HSE06-D3(BJ)": [0.2, 3.8, 6.3], "ωB97M-V": [1.6, 4.9, 7.2], "spread": [5.5, 4.5, 3.8]}}}}}, "comparison": {"about": "These are calculated steps on ideal slabs, and no forecast of whether or where a film grows, even where the methods agree. A rule that we built on such steps called 22 of 50 published cases of selective deposition rightly (44%), where always saying “no selectivity” gets 25. What follows comes from the same states as the rates above. The precursor's uptake is how often an empty site gains it for at least a second. Where the bound molecule stays that long, every collision is assumed to count, less any that a calculated saddle before that state turns back. Otherwise it's the collisions times the chance of its likeliest reaction that leaves its central atom there. It has a range where a product can fall back or carry that atom off, or where the whole molecule, if it ignored its neighbours, would fill most sites but leaves within a second, as the further step that uses that state up takes a second or no time. Where r²SCAN+rVV10 has a by-product leave within that second, its calculated exit is the further step, and gives no range. By our own criterion the inhibitor stays where a lone molecule takes the layer's form within 100 s at 100 Pa, and then can't return to the gas within a second. A form that loses an H to a metal, or an acidic one to a bare metallic nitride's N or a metal's adsorbed O (whose hop to the metal is assumed), stays instead unless it's over 0.2 eV uphill in free energy, with that H adsorbed or gone as H₂ at 0.1 Pa, and always where we lack the H's energy. The layer is then taken to be complete, unless heat removes one of its molecules, or takes one over the top of a scission on a metal (other than a β hydrogen's), within a second, which may only thin it, and the precursor then has no rate. Nor has it where a form that wouldn't last crosses such a top, or loses one of two fragments other than H, sooner than it returns to the gas. Otherwise, where no form stays the surface is taken to be clean, though a few molecules may still break there, and where only another form does, whose layer wasn't calculated, the precursor has no rate. A layer is full by our own cut-off on what a further molecule gains, and a missing molecule's site is as it was before the inhibitor came. Further bonds, cross-links and reactions of a molecule's leftover ligands are left out, and only a few sorts of loss were searched. A form that has given off a by-product is assumed not to return, though on a hydroxylated oxide it might, by taking a neighbouring OH's proton.", "the_inhibitor's_fate": {"Ru(0001)": {"note": "These leave out a possible way of decomposing, which wasn't searched.", "r²SCAN+rVV10": ["thins or decomposes", "thins or decomposes", "thins or decomposes"], "rev-vdW-DF2": ["thins or decomposes", "thins or decomposes", "thins or decomposes"], "optB88-vdW": ["thins or decomposes", "thins or decomposes", "thins or decomposes"]}, "HfO₂": {"r²SCAN+rVV10": ["stays", "stays", "stays"], "rev-vdW-DF2": ["stays", "stays", "stays"], "optB88-vdW": ["stays", "stays", "stays"], "HSE06-D3(BJ)": ["stays", "stays", "stays"], "ωB97M-V": ["stays", "stays", "stays"]}}, "log10_of_the_precursor's_uptake_on_Ru(0001)_over_that_on_HfO₂": {"without the inhibitor": {"r²SCAN+rVV10": [0.0, 0.0, 0.0], "rev-vdW-DF2": [0.0, 0.0, 0.3], "optB88-vdW": [0.0, 0.0, 0.0], "spread": [0.0, 0.0, 0.3]}}, "at_250_C": {"the inhibitor": "By r²SCAN+rVV10, on Ru(0001) the inhibitor thins or decomposes, and on HfO₂ it stays. On Ru(0001) heat breaks up a better-held molecule of the layer in very roughly 10^-11 s (C₆H₁₇N₂Si* → CH₂* + C₅H₁₅N₂Si*, -0.6 eV), though its fragments may rejoin. What that leaves can differ from the calculated gap. On Ru(0001) H₂O removes a better-held molecule of the layer in about 10^1 s (C₆H₁₇N₂Si* + H₂O → SiMe₂(NMe₂)₂ + OH*, +0.8 eV), which may only thin it, as it's crowded. What that leaves can differ from the calculated gap. On HfO₂ H₂O removes a better-held molecule of the layer in about 10^1 s (C₄H₁₂NOSi* + H₂O → C₄H₁₃NOSi + OH*, +1.0 eV). What that leaves can differ from the calculated gap. On HfO₂ one more molecule would still lower the free energy, by about 0.7 eV, so a real layer may be denser, and may block better. On HfO₂ each of its molecules keeps a reactive group on its Si, whose further reactions are left out. The film's own surface is like HfO₂, so in this model further doses of the inhibitor would fare on the film as they do there.", "without the inhibitor": "By r²SCAN+rVV10, on Ru(0001) the precursor binds by 3.5 eV and stays, and is assumed to be taken up at every collision, which is an upper limit, as any barrier on its way in is left out. On HfO₂ the precursor is taken up by reacting (O–H* + HfCp(NMe₂)₃ → O–Hf(C₅H₅)(NMe₂)₂* + HNMe₂), at about 10^4 s⁻¹. Its calculated uptake is within tenfold on the two by all 3 methods. It's over 1 s⁻¹ on both by all 3 methods."}}}